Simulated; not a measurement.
{"material": "amorphous SiO₂/largely crystalline HfO₂ with an oxide layer of 50% Mg and 50% Sr", "family": "dipole layers between amorphous silica and largely crystalline hafnia", "design": {"dopant": "Mg", "codopant": "Sr", "share": 50}, "added_cations_1e14_per_cm2": {"Mg": 3.63, "Sr": 3.63}, "method": "Learned potentials made this structure. NEP89 quenched the two films, and PET-MAD relaxed them, and then, with every mass set to 25 u, melted the middle of the stack at 5000 K, held it at 3200 K for 4.5 ps, cooled it to 1400 K in 9 ps and then to 100 K, and relaxed it. r²SCAN at 500 eV (PAW, Γ point, dipole correction) then relaxed it for up to 12 steps, towards 0.12 eV/Å. Atoms tagged 0 stayed where the potentials put them, and those tagged 2 moved as one body. The undoped stacks' and crystalline oxides' values were calculated beforehand in the DFT code, with the same PAW files. A threshold shift is the vacuum step of a blank, which is the same stack with a layer of HfO₂, less this stack's.", "check_against_measurements": "This method missed its check: for six elements, differences between mean shifts were 0.32 V off, where 0.25 was allowed and predicting no change gives 0.44. That supports a large change's direction, and not its size. The other quantities are unchecked. Measured with Sr alone, in other stacks: the most negative of five caps of unknown dose (Kirsch et al., Applied Physics Letters, 2008), whose shifts were 0.25 to 0.6 V in size (Sivasubramani et al., VLSI Symposium 2007).", "limits": "There is no silicon channel, gate metal or fixed charge, and the layer was put at the interface by hand. The potentials have no explicit long-range electrostatics. PET-MAD's energies favour large dipoles more than r²SCAN's do, so it probably exaggerates differences between layers. The slab's free faces can set its gap. The melt's height is fixed by an assumed volume for each oxide, which the added thickness mostly repeats.", "note": "This is one small glass. Its step scatters from glass to glass by 0.6 to 1.2 V, depending on the layer, so only the mean of many is a prediction. A state's shares are as the DFT code divides it among the atoms, and another division would give other shares.", "zero_of_the_shifts": "The blank only adds HfO₂ to HfO₂, which should shift nothing, yet its vacuum step lies 0.26 ± 0.05 V from that of the stack with no layer, for an unknown cause. So the zero of these shifts is unsure by about that much, and those from the blank were mostly more negative than the measured ones.", "threshold_shift_of_all_cells_V": {"mean": -0.717, "standard_error": 0.08, "cells": 128, "mean_from_the_stack_with_no_layer": -0.452}, "r2SCAN": {"vacuum_step_hafnia_less_silica_eV": -0.241, "slab_gap_eV": 3.841, "highest_filled_state_shares": {"O": 0.95, "Si": 0.0, "Hf": 0.05, "Mg": 0.0, "Sr": 0.0}, "lowest_empty_state_shares": {"O": 0.65, "Si": 0.15, "Hf": 0.07, "Mg": 0.05, "Sr": 0.08}, "threshold_shift_V": -1.252, "largest_force_left_eV_per_angstrom": 0.086, "dopants": {"Mg": {"effective_coordination_number": 4.15, "oxygen_bond_angstrom": 2.039, "share_of_its_oxygens_on_Si": 0.46, "share_of_its_oxygens_on_Hf": 0.54}, "Sr": {"effective_coordination_number": 5.0, "oxygen_bond_angstrom": 2.486, "share_of_its_oxygens_on_Si": 0.33, "share_of_its_oxygens_on_Hf": 0.61}}, "Si_O_Si_bridges": 44, "oxygens_on_one_Si": 8, "O_O_bonds": 0}, "HSE06_on_that_structure": {"vacuum_step_hafnia_less_silica_eV": -0.362, "slab_gap_eV": 4.876}, "structure_from_the_learned_potentials": {"cell_angstrom": [10.5, 10.5, 29.0], "elements": "O Si Si O O Si Si O O Si O O Si O O O O O Si O O O O O O O O O Si O O Si O O O Si Si O O O Si O O O Si O O Si O O Si Si Si O Si O O O O Si O O Si Si Si O Si Si O O O O Hf Hf O Hf Hf O O O Hf Hf O O O O O O O O O O Hf O O O Hf Hf Hf O O O O O O Hf O Hf O O O O O O O O O Hf Hf Hf O O O Hf O O O Hf O O Hf Hf Hf O O Hf O O Hf O O Hf O Hf Mg O O Mg Mg O Sr O Sr Sr Sr O O O Mg O", "tags": "1000101111101001001100001010101011101111000010000101110001101010001001101211121122121222121222211212211122211212112222212111111212112122221111221111111111111111", "positions_angstrom": [[10.357, 0.144, 10.168], [2.773, 7.508, 6.311], [5.548, 6.995, 7.115], [3.584, 1.217, 8.056], [2.816, 1.824, 10.563], [3.217, 6.475, 8.822], [0.089, 4.896, 10.724], [2.735, 3.701, 12.677], [4.174, 10.088, 10.34], [4.666, 9.859, 11.929], [8.328, 2.515, 9.364], [2.497, 7.604, 7.911], [3.071, 3.315, 14.275], [8.548, 8.969, 6.153], [0.393, 4.509, 6.89], [1.902, 8.312, 12.367], [6.854, 7.806, 7.627], [10.115, 5.268, 9.253], [3.941, 1.062, 9.648], [7.029, 8.003, 11.3], [9.142, 8.653, 8.724], [6.147, 5.694, 6.354], [2.276, 0.732, 5.924], [8.913, 0.657, 7.691], [1.299, 3.853, 10.595], [10.33, 0.14, 5.546], [0.406, 0.794, 12.75], [8.212, 4.478, 7.597], [9.76, 0.536, 11.636], [4.796, 1.503, 5.774], [9.241, 4.28, 11.413], [2.027, 4.667, 6.844], [2.857, 6.744, 10.397], [8.807, 9.777, 12.067], [5.305, 1.909, 9.922], [0.05, 9.358, 9.144], [5.465, 3.515, 9.808], [3.752, 0.178, 12.921], [6.212, 10.38, 12.055], [4.83, 8.3, 12.507], [6.69, 4.342, 7.054], [7.545, 0.778, 5.43], [4.416, 7.71, 6.159], [2.776, 3.269, 6.434], [7.396, 9.604, 11.249], [5.593, 3.934, 8.197], [2.401, 5.958, 5.876], [9.656, 5.201, 7.706], [9.346, 6.672, 7.095], [8.724, 1.816, 11.727], [8.824, 0.057, 6.158], [2.758, 3.357, 11.089], [1.533, 7.449, 11.1], [0.8, 8.222, 9.941], [1.202, 10.078, 6.251], [2.55, 5.073, 8.332], [4.798, 6.534, 8.476], [0.583, 6.176, 11.602], [4.084, 4.119, 10.449], [6.364, 1.635, 6.187], [6.738, 3.793, 10.834], [6.475, 1.238, 7.769], [8.231, 3.108, 10.875], [3.366, 1.736, 6.541], [7.773, 1.135, 8.753], [0.888, 9.844, 7.842], [6.271, 7.414, 12.712], [8.456, 7.984, 7.419], [6.737, 3.186, 5.942], [5.687, 5.91, 12.965], [7.502, 10.45, 9.849], [1.851, 8.677, 5.658], [4.319, 3.383, 19.35], [4.558, 2.204, 23.144], [3.156, 10.14, 15.391], [8.216, 3.507, 19.365], [0.944, 8.713, 19.405], [2.807, 1.056, 23.568], [8.08, 9.72, 17.813], [6.895, 4.264, 15.466], [2.805, 10.122, 22.041], [6.311, 10.12, 22.039], [9.389, 6.832, 16.244], [4.558, 3.457, 21.562], [9.3, 3.012, 14.528], [6.31, 8.748, 23.509], [9.808, 8.747, 23.52], [8.069, 8.709, 21.558], [8.432, 4.73, 17.831], [2.806, 6.309, 23.569], [7.87, 1.936, 18.045], [4.558, 0.733, 21.753], [9.806, 4.867, 22.045], [8.057, 5.985, 21.749], [6.309, 1.056, 23.567], [1.354, 7.341, 17.968], [7.949, 8.582, 19.512], [4.558, 7.455, 23.141], [0.092, 1.624, 14.65], [1.05, 8.709, 21.558], [8.06, 3.459, 21.56], [9.781, 9.971, 19.912], [6.35, 9.929, 19.901], [4.86, 9.543, 17.688], [1.057, 0.736, 21.752], [2.804, 4.868, 22.047], [4.556, 5.982, 21.754], [1.195, 3.548, 19.454], [6.344, 4.304, 19.775], [6.309, 3.497, 23.515], [9.519, 0.958, 16.169], [8.06, 0.736, 21.749], [2.802, 9.336, 19.846], [9.64, 7.457, 19.298], [1.057, 3.458, 21.565], [2.804, 8.748, 23.509], [6.308, 6.307, 23.568], [8.06, 2.203, 23.143], [6.308, 4.869, 22.044], [2.779, 5.852, 17.177], [4.559, 8.708, 21.558], [4.135, 4.409, 17.641], [4.006, 6.976, 18.227], [6.233, 0.454, 17.797], [5.259, 1.859, 18.635], [9.855, 4.735, 19.937], [1.83, 2.501, 14.889], [8.059, 7.455, 23.14], [2.577, 7.211, 15.655], [9.804, 3.495, 23.519], [9.601, 0.666, 18.16], [1.882, 9.026, 16.241], [1.054, 7.456, 23.142], [2.75, 4.79, 19.986], [9.805, 6.303, 23.57], [9.808, 10.117, 22.043], [9.808, 1.052, 23.57], [1.055, 5.984, 21.754], [4.66, 8.5, 19.311], [10.076, 2.266, 19.226], [2.616, 2.274, 19.271], [9.993, 6.026, 17.92], [2.808, 3.498, 23.52], [1.057, 2.202, 23.147], [5.454, 4.352, 14.294], [7.281, 7.713, 13.92], [0.81, 9.985, 17.798], [7.733, 2.494, 15.886], [1.978, 9.982, 13.419], [6.395, 0.875, 15.829], [8.65, 9.05, 15.369], [4.504, 2.587, 14.247], [6.21, 5.652, 17.522], [8.643, 5.396, 14.39], [3.26, 6.572, 13.432], [0.588, 9.644, 14.876], [1.08, 4.712, 17.677], [6.481, 7.372, 19.22], [4.677, 0.708, 14.761], [3.405, 4.746, 14.981]]}, "structure_after_r2SCAN": {"cell_angstrom": [10.5, 10.5, 29.0], "elements": "O Si Si O O Si Si O O Si O O Si O O O O O Si O O O O O O O O O Si O O Si O O O Si Si O O O Si O O O Si O O Si O O Si Si Si O Si O O O O Si O O Si Si Si O Si Si O O O O Hf Hf O Hf Hf O O O Hf Hf O O O O O O O O O O Hf O O O Hf Hf Hf O O O O O O Hf O Hf O O O O O O O O O Hf Hf Hf O O O Hf O O O Hf O O Hf Hf Hf O O Hf O O Hf O O Hf O Hf Mg O O Mg Mg O Sr O Sr Sr Sr O O O Mg O", "tags": "1000101111101001001100001010101011101111000010000101110001101010001001101211121122121222121222211212211122211212112222212111111212112122221111221111111111111111", "positions_angstrom": [[10.36, 0.157, 10.129], [2.773, 7.508, 6.311], [5.548, 6.995, 7.115], [3.584, 1.217, 8.056], [2.816, 1.805, 10.531], [3.217, 6.475, 8.822], [0.096, 4.876, 10.712], [2.691, 3.688, 12.63], [4.219, 10.064, 10.25], [4.705, 9.854, 11.84], [8.332, 2.518, 9.348], [2.497, 7.604, 7.911], [3.152, 3.333, 14.203], [8.548, 8.969, 6.153], [0.393, 4.509, 6.89], [1.911, 8.325, 12.316], [6.854, 7.806, 7.627], [10.115, 5.268, 9.253], [3.956, 1.056, 9.634], [7.08, 8.001, 11.205], [9.142, 8.653, 8.724], [6.147, 5.694, 6.354], [2.276, 0.732, 5.924], [8.913, 0.657, 7.691], [1.292, 3.829, 10.544], [10.33, 0.14, 5.546], [0.468, 0.868, 12.634], [8.212, 4.478, 7.597], [9.777, 0.558, 11.597], [4.796, 1.503, 5.774], [9.245, 4.268, 11.386], [2.027, 4.667, 6.844], [2.854, 6.736, 10.388], [8.847, 9.785, 12.043], [5.314, 1.907, 9.917], [0.05, 9.358, 9.144], [5.46, 3.513, 9.806], [3.787, 0.209, 12.784], [6.251, 10.366, 12.013], [4.852, 8.291, 12.376], [6.69, 4.342, 7.054], [7.545, 0.778, 5.43], [4.416, 7.71, 6.159], [2.776, 3.269, 6.434], [7.438, 9.596, 11.217], [5.593, 3.934, 8.197], [2.401, 5.958, 5.876], [9.656, 5.201, 7.706], [9.346, 6.672, 7.095], [8.701, 1.802, 11.7], [8.824, 0.057, 6.158], [2.746, 3.336, 11.054], [1.522, 7.444, 11.077], [0.788, 8.201, 9.913], [1.202, 10.078, 6.251], [2.55, 5.073, 8.332], [4.798, 6.534, 8.476], [0.59, 6.162, 11.581], [4.073, 4.109, 10.428], [6.364, 1.635, 6.187], [6.738, 3.793, 10.818], [6.475, 1.238, 7.769], [8.226, 3.106, 10.86], [3.366, 1.736, 6.541], [7.773, 1.135, 8.753], [0.888, 9.844, 7.842], [6.291, 7.406, 12.592], [8.456, 7.984, 7.419], [6.737, 3.186, 5.942], [5.713, 5.904, 12.789], [7.524, 10.445, 9.824], [1.851, 8.677, 5.658], [4.418, 3.51, 19.12], [4.647, 2.355, 22.891], [3.174, 10.121, 15.186], [8.309, 3.65, 19.118], [1.029, 8.862, 19.184], [2.896, 1.207, 23.315], [8.173, 9.843, 17.58], [6.998, 4.314, 15.263], [2.894, 10.273, 21.787], [6.4, 10.271, 21.786], [9.474, 7.018, 16.093], [4.647, 3.608, 21.309], [9.473, 3.164, 14.332], [6.399, 8.898, 23.256], [9.897, 8.897, 23.267], [8.158, 8.86, 21.304], [8.537, 4.849, 17.569], [2.895, 6.459, 23.316], [7.955, 2.052, 17.85], [4.647, 0.884, 21.5], [9.894, 5.018, 21.792], [8.146, 6.136, 21.496], [6.398, 1.206, 23.314], [1.453, 7.455, 17.791], [8.036, 8.706, 19.275], [4.646, 7.606, 22.888], [0.192, 1.74, 14.509], [1.139, 8.86, 21.304], [8.149, 3.61, 21.307], [9.856, 10.119, 19.674], [6.442, 10.075, 19.642], [4.952, 9.686, 17.427], [1.146, 0.887, 21.498], [2.893, 5.019, 21.794], [4.645, 6.133, 21.501], [1.287, 3.666, 19.213], [6.446, 4.452, 19.52], [6.398, 3.648, 23.262], [9.548, 1.087, 15.948], [8.149, 0.887, 21.496], [2.89, 9.48, 19.586], [9.731, 7.6, 19.093], [1.146, 3.609, 21.312], [2.892, 8.899, 23.256], [6.397, 6.458, 23.314], [8.149, 2.354, 22.889], [6.397, 5.02, 21.791], [2.87, 5.938, 17.02], [4.648, 8.858, 21.304], [4.268, 4.537, 17.416], [4.112, 7.143, 17.954], [6.332, 0.577, 17.588], [5.35, 2.001, 18.381], [9.946, 4.89, 19.678], [1.959, 2.512, 14.894], [8.148, 7.606, 22.887], [2.566, 7.219, 15.449], [9.892, 3.646, 23.265], [9.679, 0.79, 17.95], [1.875, 9.041, 16.049], [1.143, 7.607, 22.888], [2.831, 4.951, 19.706], [9.894, 6.454, 23.316], [9.897, 10.268, 21.789], [9.896, 1.203, 23.317], [1.144, 6.134, 21.5], [4.744, 8.657, 19.055], [10.169, 2.405, 18.98], [2.717, 2.415, 19.014], [10.088, 6.156, 17.742], [2.896, 3.648, 23.267], [1.146, 2.353, 22.894], [5.54, 4.356, 14.118], [7.262, 7.726, 13.821], [0.87, 10.102, 17.564], [7.84, 2.567, 15.684], [2.03, 10.016, 13.319], [6.504, 0.942, 15.605], [8.653, 9.194, 15.168], [4.574, 2.602, 14.084], [6.306, 5.789, 17.288], [8.742, 5.524, 14.301], [3.302, 6.553, 13.289], [0.585, 9.685, 14.709], [1.149, 4.825, 17.441], [6.568, 7.516, 18.972], [4.722, 0.723, 14.644], [3.516, 4.777, 14.845]]}, "run_times": ["melt and quench of 2 cells with the learned potential PET-MAD, 64 runs (160 atoms): 1,977 to 6,755 s each on 4 vCPUs (AMD EPYC, Intel Xeon).", "r²SCAN relaxation, 128 runs (160 atoms): 87 to 1,146 s each on 16 vCPUs (AMD EPYC, Intel Xeon).", "HSE06 single point, 4 runs (160 atoms): 406 to 487 s each on 16 vCPUs (AMD EPYC)."]}